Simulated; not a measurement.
{"formula": "Mg2AgIn", "space_group": "P4/mmm", "property": "plasma frequency and Fermi velocity", "method": {"name": "r²SCAN", "program": "The DFT code and BoltzTraP2 26.3.1", "known_error": "In our tests on 28 metals, its plasma frequencies missed the measured ones by 13% in the median and were mostly too high, most of all in the magnets Fe and FeSn, at 1.7 and 2.6 times the measured."}, "notes": ["BoltzTraP2 interpolated the bands from 576 irreducible k-points. The sums over the Fermi surface are at 300 K, without spin–orbit coupling. The plasma frequency is Drude's, unscreened. All electrons are taken to have one mean free path λ, which isn't calculated. Correlations that make electrons heavier are left out."], "caution": "The crystal's structure or ground state is in some doubt; see the notes after the results.", "values": {"plasma_frequency_eV": 7.92, "rms_fermi_velocity_1e5_m_per_s": 12.6, "resistivity_times_mean_free_path_1e-16_ohm_m2": 10.1, "lowest_plasma_frequency_eV": 7.55, "highest_plasma_frequency_eV": 8.62, "resistivity_times_mean_free_path_along_best_axis_1e-16_ohm_m2": 8.73, "resistivity_times_mean_free_path_along_worst_axis_1e-16_ohm_m2": 11.0}, "structure": {"cell": {"a": 4.522, "c": 3.954}, "sites": [["Mg", "2e", 0, 0.5, 0.5], ["Ag", "1a", 0, 0, 0], ["In", "1c", 0.5, 0.5, 0]], "relaxed_in": "r²SCAN", "starting_structure": "a calculated one from the Alexandria database"}, "ground_state": {"method": "r²SCAN", "program": "dft", "energy_above_hull_meV_per_atom": 34, "magnetic_order": "none"}, "notes_on_the_results": {"notes": ["The plasma frequency is 7.55 eV in the ab plane and 8.62 along c, with a root mean square of 7.92. On their own k-mesh, these sums have 0.30 states per eV and atom at the Fermi level.", "The resistivity times λ is 11.0 × 10⁻¹⁶ Ω m² in the ab plane and 8.73 along c, with a harmonic mean of 10.1.", "The remaining notes are on the crystal's structure and ground state.", "The crystal's relaxation began in space group Cmmm with 4 atoms in the primitive cell, and ended within 0.03 Å of the higher symmetry of space group P4/mmm.", "Another structure of this formula, one from Alexandria in space group P4/mmm too but with its atoms arranged differently, lies 17 meV per atom below the crystal."]}, "run_times": {"this_property": ["r²SCAN single point with band energies, 5 runs (4 atoms, 504 k-points): from 8 s (bands at 100 k-points) to 13 s (bands at 320 k-points) on 4 vCPUs (Intel Xeon), summing to 54 s.", "BoltzTraP2, band interpolation and Boltzmann transport, 3 runs (4 atoms): from 7 s (6 bands, 100 irreducible k-points) to 9 s (6 bands, 576 irreducible k-points) on 4 vCPUs (AMD EPYC), summing to 24 s.", "Together these used 5.2 vCPU-minutes."]}}